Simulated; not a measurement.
{"formula": "KSb", "space_group": "P2_1/c", "property": "point defect", "of": {"defect": "O on Sb's site", "site": ["Sb", "4e", 0.3207, 0.5995, 0.2869]}, "method": {"name": "r²SCAN+rVV10 supercell at one k-point, searched from several starting structures in PBEsol, corrected for its size, and set against HSE06's band edges", "program": "VASP 6.6.1, with our DFT code for the band edges and the permittivity, and pydefect 0.10.1 for the correction"}, "notes": ["Charges from +1 to −1 were calculated, in a supercell of 48 atoms whose images lie 10.0 Å apart. There, at one mean-value k-point, away from Γ, VASP relaxed 13 defect structures with PBEsol, and then, with r²SCAN+rVV10, the best at each charge that the defect held. A relaxation stops, often at its first step in the second functional, once it is predicted to gain under 4 meV more in the first or 8 meV in the second, and that gain is counted. One that runs out of steps may have up to 50 meV left. The size correction (after Kumagai and Oba) uses a static permittivity of 8.4 to 12.5 by axis. Of two sites it is on the one that is lowest at a charge of +1, by 0.16 eV in PBEsol. Its other charges were started only there, and on another site its levels may differ.", "O₂ is taken as no richer than at 1000 K and 1 bar, and all else is at 0 K.", "The remaining notes are on the crystal's structure and ground state.", "Without spin–orbit coupling, a narrow gap in r²SCAN+rVV10 of a compound of Sb, Te, Hg or Tl can be too wide as well as too narrow."], "caution": "Some of these results are doubtful; see the notes after them.", "values": {"host_band_gap_eV": 1.23, "stable_charges": [1, 0, -1], "transition_levels": [{"charges": "+1/0", "above_valence_band_eV": 0.35, "below_conduction_band_eV": 0.88}, {"charges": "0/-1", "above_valence_band_eV": 0.57, "below_conduction_band_eV": 0.66}], "formation_energy_with_fermi_level_at_valence_band_top_eV": {"+1": 1.44, "0": 1.78, "-1": 2.36}, "formation_energy_with_fermi_level_in_mid_gap_eV": 1.74, "growth_for_these_energies": {"favours_the_defect": "most", "chemical_potentials_from_elements_at_0_K_eV": {"O": -3.21, "Sb": -0.53}, "in_equilibrium_with": ["solid K₅Sb₄ from the Materials Project", "solid K₃SbO₃ from the Materials Project"]}, "unpaired_electrons": {"+1": 0, "0": 1, "-1": 0}, "capture_of_a_carrier": {"charge_before": 0, "captures": "electron", "zero_phonon_line_eV": 0.66, "relaxation_energy_eV": 0.2, "mean_phonon_energy_meV": 17, "huang_rhys_factor": 11.6, "classical_barrier_to_nonradiative_capture_eV": 0.27, "emission_peak_if_radiative_eV": 0.46, "emission_width_at_300_K_eV": 0.24}}, "structure": {"cell": {"a": 7.149, "b": 6.932, "c": 13.352, "beta": 115.02}, "sites": [["K", "4e", 0.2205, 0.0992, 0.3313], ["K", "4e", 0.2403, 0.6675, 0.5325], ["Sb", "4e", 0.3175, 0.1677, 0.6217], ["Sb", "4e", 0.3207, 0.5995, 0.2869]], "relaxed_in": "r²SCAN+rVV10", "starting_structure": "a measured one from the Crystallography Open Database"}, "ground_state": {"method": "r²SCAN+rVV10", "program": "our DFT code", "energy_above_hull_meV_per_atom": 0, "magnetic_order": "none"}, "notes_on_the_results": {"notes": ["Aligned by the mean electrostatic potential, HSE06's valence-band top lies 0.18 eV below r²SCAN+rVV10's, and its conduction-band bottom 0.12 eV above r²SCAN+rVV10's, whose gap is 0.93 eV with the supercell's settings. These values leave out spin–orbit coupling, which narrows the ground state's gap by 0.03 eV. Unless it is said below, a deep level stays put while those edges move, so its depth changes by that edge's shift.", "At a charge of +1, it has 2 Sb at 2.09 to 2.13 Å, where Sb had 2 Sb at 2.86 Å, and lies 0.9 Å off the site, and one Sb atom has moved 1.3 Å towards the defect's site. At a charge of 0, with one unpaired electron and 67% of the atoms' spin on two Sb, it has 1 Sb at 2.00 Å, where Sb had 2 Sb at 2.86 Å (of which 1 Sb is now 4.36 Å away), and lies 1.4 Å off the site, and one K atom has moved 1.1 Å towards the defect's site. At a charge of −1, it has 1 Sb at 2.00 Å, where Sb had 2 Sb at 2.86 Å (of which 1 Sb is now 4.42 Å away), and lies 1.5 Å off the site, and one K atom has moved 1.2 Å towards the defect's site.", "At a charge of 0 the defect can capture an electron from the conduction-band bottom, which frees 0.66 eV. The atoms then move, by 3.2 amu^½ Å in mass-weighted distance, and give 0.20 eV to phonons, so the emission peaks at 0.46 eV. Of that relaxation, 0.05 eV is the correction for the cell's size, mostly for the ions' polarisation beyond it. The motion and its forces are only those within the cell. By the forces that set off that motion, the phonons' mean energy is 17 meV, and so the Huang–Rhys factor is 12. That makes the band 0.14 eV wide at half its height in the cold, and 0.24 eV at 300 K. The two states' parabolas cross 0.27 eV up, which is the classical barrier to capture without light. Any error in HSE06's gap passes into these energies. Stiff modes rule the phonons' mean energy, so the Huang–Rhys factor is a lower bound. In our tests in GaN, this method's emission peaks were 0.15 to 0.9 eV too low.", "The charge 0 is stable by only 0.11 eV, which is within this method's error, so it may not be stable at all. Only the nearest neighbours are listed, so longer bonds may be left out.", "The remaining notes are on the crystal's structure and ground state.", "Learned potentials relaxed some other structures of this formula and put them higher, and DFT didn't calculate them, so one may still be lower."], "on_the_method": {"known_error": "Twenty donors' levels were 0.15 eV from measured ones on average, but the seven deeper than 0.1 eV were 0.4 off and the worst 1.4; formation energies were 0.5 eV off for Schottky and Frenkel pairs, nearly all in halides, and a like calculation of neutral oxygen vacancies was 0.8 eV off."}}, "run_times": {"this_property": ["Our DFT code, r²SCAN single point (16 atoms, 18 k-points): 23 s on 4 vCPUs (Intel Xeon).", "Our DFT code, r²SCAN single point (16 atoms, 72 k-points): 11 s on 16 vCPUs (AMD EPYC).", "Our DFT code, r²SCAN single point with band energies, 3 runs (16 atoms, 48 k-points): from 7 s (bands at 33 k-points) to 18 s (bands at 91 k-points) on 16 vCPUs (AMD EPYC), summing to 34 s.", "Our DFT code, HSE06 single point with band energies (16 atoms, 24 k-points, bands at 4 k-points): 3.6 min on 32 vCPUs (AMD EPYC).", "Our DFT code, r²SCAN single point with band energies (16 atoms, 36 k-points, bands at 4 k-points): 18 s on 4 vCPUs (AMD EPYC).", "Our DFT code, r²SCAN DFPT Γ-point phonons, permittivity and Born charges with their ground state (16 atoms, 48 k-points, further k-points of its own for the field's response): 3.0 min on 16 vCPUs (AMD EPYC).", "pydefect, finite-size charge corrections, 13 runs: 2 to 3 s each on 4 vCPUs (AMD EPYC), summing to 28 s.", "Its runs, timed or not, include those on the perfect crystal, and any on an element, but not those behind its hull of competing phases."]}}